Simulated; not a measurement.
{"formula": "Ca2AgCuF8", "space_group": "P-1", "property": "dielectric response", "method": {"name": "r²SCAN finite displacements for the vibrations and the Born charges, by forces and Berry phases, and HSE06 perturbation theory for the electronic permittivity, at 0 K, in its magnetic order", "program": "dft", "known_error": "In our tests of this method on magnetic insulators in which HSE06 gave a value, most of them with a U, the electronic permittivity was typically 5% from the measured one (12 crystals, whose mean errors reached 10%), and the static one typically 7% (15, many measured at room temperature, whose mean errors reached 21%), but no tested crystal had a moment on a 4d or 5d metal."}, "notes": ["Perturbation theory here doesn't take r²SCAN with spin, so the electronic permittivity is HSE06's, on the same structure.", "The indices and the reflectance, at normal incidence, hold well below the gap and above the vibrations, and the polarisability is by Clausius and Mossotti's relation. A single permittivity is a mean over directions, and the single index and the reflectance follow from the mean electronic permittivity. The principal indices are listed lowest first, and the birefringence is their spread.", "Tensors have x along a and y in the plane of a and b, and a Born tensor is that of the atom at its site's listed position, with a row for each direction of the field. An element's sites are numbered in the structure's order.", "The listed frequencies are harmonic, at Γ and transverse, with each degenerate set given once. Stability away from Γ wasn't calculated.", "The remaining notes are on the crystal's structure and ground state.", "r²SCAN can choose the wrong magnetic order, or give one to a crystal that really has none."], "caution": "Some of these results are doubtful; see the notes after them.", "values": {"static_permittivity": 6.55, "electronic_permittivity": 2.41, "ionic_permittivity": 4.14, "refractive_index": 1.55, "principal_refractive_indices": [1.466, 1.568, 1.622], "birefringence": 0.155, "reflectance_below_the_gap": 0.047, "electronic_polarisability_Å3_per_formula_unit": 12.2, "static_permittivity_tensor": [[6.28, -0.12, 0.35], [-0.12, 7.04, -0.2], [0.35, -0.2, 6.33]], "electronic_permittivity_tensor": [[2.38, -0.17, -0.07], [-0.17, 2.46, -0.16], [-0.07, -0.16, 2.4]], "born_charges_e": [{"site": "Ag", "mean": 2.06, "tensor": [[2.1, -0.37, -0.11], [-0.46, 2.09, -0.37], [-0.14, -0.33, 1.99]]}, {"site": "Ca", "mean": 2.49, "tensor": [[2.38, -0.18, 0], [0.03, 2.7, -0.01], [-0.01, -0.21, 2.4]]}, {"site": "Cu", "mean": 1.95, "tensor": [[1.85, -0.32, -0.24], [-0.38, 1.88, -0.38], [-0.21, -0.26, 2.13]]}, {"site": "F1", "mean": -1.14, "tensor": [[-1.08, -0.13, 0.03], [-0.12, -1.14, 0.35], [0.09, 0.4, -1.19]]}, {"site": "F2", "mean": -1.12, "tensor": [[-1.01, -0.12, 0.08], [-0.09, -1.08, 0.23], [0.09, 0.33, -1.25]]}, {"site": "F3", "mean": -1.12, "tensor": [[-1.08, 0.34, 0.03], [0.28, -1.19, -0.04], [0, -0.1, -1.09]]}, {"site": "F4", "mean": -1.13, "tensor": [[-1.18, 0.43, 0.02], [0.32, -1.27, -0.16], [0.01, -0.12, -0.93]]}], "infrared_active_frequencies_cm-1": [86, 110, 122, 130, 150, 180, 187, 209, 250, 261, 279, 299, 311, 330, 400, 415, 442, 499], "permittivity_that_each_adds": [0.02, 0.08, 0.18, 0.12, 0.12, 0.34, 0.03, 0.69, 0.95, 0.23, 0.12, 0.27, 0.26, 0.13, 0.3, 0.12, 0.12, 0.06], "other_optical_frequencies_cm-1": [113, 133, 161, 183, 207, 211, 245, 262, 278, 307, 318, 350, 367, 443, 481], "highest_polar_longitudinal_frequency_cm-1": 550}, "structure": {"cell": {"a": 3.907, "b": 5.327, "c": 7.8, "alpha": 82.27, "beta": 88.85, "gamma": 82.08}, "sites": [["Ag", "1a", 0, 0, 0], ["Ca", "2i", 0.4966, 0.4894, 0.2556], ["Cu", "1b", 0, 0, 0.5], ["F", "2i", 0.0534, 0.2706, 0.7796], ["F", "2i", 0.0581, 0.2232, 0.2948], ["F", "2i", 0.4041, 0.7608, 0.4714], ["F", "2i", 0.449, 0.7467, 0.9739]], "relaxed_in": "r²SCAN", "starting_structure": "a calculated one from the Alexandria database"}, "ground_state": {"method": "r²SCAN", "program": "dft", "energy_above_hull_meV_per_atom": 37, "magnetic_order": "ferrimagnetic"}, "notes_on_the_results": {"notes": ["Of the 4.14 that the ions add to the mean permittivity, 0.95 comes from the vibration at 250 cm⁻¹ (kinetic energy 54% Ca and 45% F), 0.69 from that at 209 cm⁻¹ (46% F, 37% Ca and 17% Cu) and 0.34 from that at 180 cm⁻¹ (60% Ca, 18% F, 11% Cu and 11% Ag). The lowest vibration that adds 0.1 or more is at 122 cm⁻¹ (57% F, 23% Ag and 17% Cu), and adds 0.18. The polar vibrations' mean frequency, weighted by what each adds and taken over inverse squares, is 215 cm⁻¹.", "The lowest optical vibration's kinetic energy is 55% Ag and 35% Cu, and the highest one's 70% F and 29% Cu.", "Where the gap without exact exchange is narrow or closed, as it is here, HSE06's electronic permittivity can be far off.", "The structure's symmetry forbids piezoelectricity.", "For comparison, the crystal was relaxed again and calculated wholly in PBEsol, with a U of 5 eV on Ag and 7 eV on Cu. Its volume there is 0.5% smaller. Its gap on the k-mesh is then 1.72 eV. That gives a mean electronic permittivity of 2.75 and a static one of 7.44, with the lowest vibration at 77 cm⁻¹. That relaxation, and any run in PBEsol with phonons or Berry phases, count in this record's times, but not in its values.", "The remaining notes are on the crystal's structure and ground state.", "Without a U, the gap in r²SCAN of a compound with moments on an open d shell can be several times too narrow."]}, "run_times": {"this_property": ["r²SCAN finite-difference Γ-point phonons with their ground state (12 atoms, 140 k-points, spin-polarised): 3.2 min on 16 vCPUs (AMD EPYC).", "r²SCAN single point with Berry-phase polarisation, 37 runs (12 atoms, 350 k-points, spin-polarised): 23 to 90 s each on 16 vCPUs, summing to 32 min.", "HSE06 single point (12 atoms, 64 k-points, spin-polarised): 65 s on 16 vCPUs (Intel Xeon).", "HSE06 DFPT permittivity and Born charges with their ground state (12 atoms, 64 k-points, further k-points of its own for the field's response, spin-polarised): 3.1 min on 32 vCPUs (AMD EPYC).", "PBEsol+U single point, 4 runs (12 atoms, spin-polarised): from 9 s (36 k-points, light settings) to 18 s (72 k-points) on 4 vCPUs (AMD EPYC), summing to 52 s.", "PBEsol+U single point (12 atoms, 240 k-points, spin-polarised): 16 s on 16 vCPUs (AMD EPYC).", "PBEsol+U search for the lowest filling of the orbitals, 2 runs (12 atoms, 18 k-points, spin-polarised, light settings): 8 to 10 s each on 4 vCPUs (AMD EPYC).", "PBEsol+U relaxation (12 atoms, 72 k-points, spin-polarised, 5 steps): 14 s on 16 vCPUs (AMD EPYC).", "PBEsol+U single point with band energies, 3 runs (12 atoms, 240 k-points, spin-polarised): from 14 s (bands at 15 k-points) to 25 s (bands at 241 k-points) on 16 vCPUs (AMD EPYC), summing to 57 s.", "PBEsol+U DFPT Γ-point phonons, permittivity and Born charges with their ground state (12 atoms, 105 k-points, further k-points of its own for the field's response, spin-polarised): 2.1 min on 16 vCPUs (Intel Xeon).", "Together these used 12 vCPU-hours."]}}